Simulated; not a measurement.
{"formula": "Na2NbO2(AsO4)", "space_group": "C2/c", "property": "surface energy and band edges", "of": {"face": "(0 0 1)", "terminations": ["half a plane of Na, with O at 0.18 Å beneath it as cut", "half a plane of Na, with O at 0.18 Å beneath it as cut"]}, "method": {"name": "r²SCAN on a slab, with HSE06 for the band edges that are marked so", "program": "dft", "known_error": "In our tests on ten faces, ionisation energies were on average 0.4 eV off in HSE06 and 0.8 in r²SCAN, and up to 1.1 and 1.7 too low (MgO), and seven faces' affinities 0.3 and 0.4 eV off on average, and up to 0.9 and 1.2; the surface energy is untested."}, "notes": ["The band edges are the crystal's own, and leave out the face's states in the gap, which either side may hold.", "The cut leaves half of one plane on each side, and a face that ends in a whole plane can have very different values.", "The cut breaks 10.2 Na–O (2.34 to 2.63 Å), 2.5 As–O (1.71 Å) and 2.5 Nb–O (1.90 Å) bonds per nm², for the two new faces together.", "The slab's two sides end in the same planes, but their atoms may lie differently, so its energy and stress are their means, and any pair of numbers has one for each.", "The slab is bare and stoichiometric. A learned potential (PET-OMat) chose its cut and starting positions, from which r²SCAN relaxed it, with its middle held. A reconstruction may have been missed.", "The remaining notes are on the crystal's structure and ground state.", "In a wide-gap oxide of Ti, V, Nb, Ta, Mo or W, the gap in r²SCAN is typically 0 to 15% below the measured edge of absorption, by our tests."], "caution": "Some of these results are doubtful; see the notes after them.", "values": {"mean_surface_energy_J_per_m2": 0.69, "ionisation_energy_eV": [7.29, 6.84], "electron_affinity_eV": [3.45, 3.01], "ionisation_energy_hse06_eV": [8.15, 7.72], "electron_affinity_hse06_eV": [3.15, 2.72], "filled_surface_states_above_valence_top_eV": 0.28, "mean_tensile_surface_stress_averaged_over_directions_N_per_m": 0.6, "outer_atoms_move_out_from_slab_middle_A": [{"Na": -0.61}, {"Na": 0.38}]}, "structure": {"cell": {"a": 14.528, "b": 10.821, "c": 7.299, "beta": 108.58}, "sites": [["Na", "4e", 0, 0.0068, 0.25], ["Na", "4e", 0, 0.456, 0.25], ["Na", "8f", 0.1414, 0.2107, 0.0614], ["Nb", "8f", 0.2104, 0.4989, 0.6124], ["As", "8f", 0.1281, 0.1887, 0.5472], ["O", "8f", 0.0167, 0.1426, 0.5283], ["O", "8f", 0.0991, 0.419, 0.0578], ["O", "8f", 0.1324, 0.3433, 0.5048], ["O", "8f", 0.1615, 0.1188, 0.3706], ["O", "8f", 0.2039, 0.1581, 0.7756], ["O", "8f", 0.2392, 0.4496, 0.8743]], "relaxed_in": "r²SCAN", "starting_structure": "a measured one from the Crystallography Open Database", "slab": {"atoms": 120, "thickness_A": 20.8, "surface_cell": {"a": 9.06, "b": 9.06, "gamma": 106.6}}}, "ground_state": {"method": "r²SCAN", "program": "dft", "energy_above_hull_meV_per_atom": 0, "magnetic_order": "none"}, "notes_on_the_results": {"notes": ["Relaxing forms new As–O bonds of 1.74 Å in place of severed ones.", "It moves O atoms by up to 1.8 Å, so the values are of a face that has rearranged, and may no longer end as it was cut.", "Another cut of this face gives 0.77 J/m²."]}, "run_times": {"this_property": ["The learned potential PET-OMat, first guess at the structure, which DFT may not use (40 atoms): 14 s on 4 vCPUs (AMD EPYC).", "The learned potential PET-OMat, screening and relaxations of candidate slabs, 4 runs: from 3.1 min (at most 128 atoms, 1 face) to 26 min (at most 128 atoms, 13 faces) on 16 vCPUs (AMD EPYC), summing to 43 min.", "r²SCAN relaxation in a fixed cell, 8 runs (cell with vacuum): from 32 s (80 atoms, 6 k-points, 8 steps) to 2.2 min (120 atoms, 6 k-points, 5 steps) on 16 vCPUs, summing to 7.9 min.", "r²SCAN single point, 18 runs: from 8 s (40 atoms, 24 k-points) to 5.0 min (120 atoms, 36 k-points, cell with vacuum) on 16 vCPUs, summing to 17 min.", "r²SCAN single point with band energies, 4 runs (120 atoms, cell with vacuum): from 57 s (9 k-points, bands at 17 k-points) to 2.0 min (9 k-points, bands at 14 k-points) on 16 vCPUs (AMD EPYC), summing to 6.0 min.", "r²SCAN single point with band energies, 2 runs (40 atoms, 12 k-points, bands at 1 k-point): 14 to 16 s each on 4 vCPUs (Intel Xeon).", "HSE06 single point with band energies (40 atoms, 12 k-points, bands at 1 k-point): 21 s on 16 vCPUs (AMD EPYC).", "HSE06 single point, 4 runs (80 atoms, 4 k-points, cell with vacuum): 94 s to 6.4 min each on 16 vCPUs, summing to 11 min.", "Together these used 23 vCPU-hours.", "These runs were for 4 cuts of its faces together."]}}